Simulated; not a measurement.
{"series": "A molecule parts over two of the surface's atoms (the proton's relay: none; the surface: amorphous InGaZnO₄ with 6.9 OH per nm²; the atoms to which its halves are drawn: Zn and OH)", "what_changes": "the etchant", "about": "These values are gathered from the members' own records, and the series may have further members that aren't given here. A pair of members is compared in the methods that have both. The methods disagree on it if two put it in opposite orders, each by more than any stated margin, and it's otherwise too close to tell if one is within that margin. Signs are counted likewise. A percentage is null where the mean size is within the margin. Agreement between methods doesn't show that they're right.", "quantities": [{"quantity": "the largest rise on the whole way from the reactants to the products, any desorption included, in eV", "methods_and_checks": ["Plane-wave PAW DFT on slabs in the DFT code, with no zero-point terms. A learned potential proposed the structures, r²SCAN+rVV10 converged them, and any other method is a single point on those. This sort of step hasn't been checked against measurements. Where 17 saddles from the same search were set against experiments, mostly for small molecules on silicon and metals, r²SCAN+rVV10's energy from the gas was off by 0.38 eV on average (70% of their mean size), and too low in 16. RPBE has no dispersion term, so can put a state that dispersion binds, as it does a large adsorbed molecule, far too high. The methods' agreement is therefore also counted without it."], "members": [{"member": "HBr", "note": "No saddle was found. Its own record lists a doubt. Once what leaves is taken away, Br106 moves by 2.9 Å and bonds to Zn62. No path with both motions was calculated, and one may rise higher.", "r²SCAN+rVV10": 0.29, "HSE06-D3(BJ)": 0.15, "rev-vdW-DF2": 0.07, "RPBE": 0.0, "ωB97M-V": 0.24}, {"member": "HCl", "note": "No saddle was found, and the barrier is unknown."}, {"member": "HF", "note": "Its own record lists a doubt. In r²SCAN+rVV10 its surface after the step lies 0.56 eV above the lowest product found, so a better way to the gas may need up to that much less.", "r²SCAN+rVV10": 1.57, "HSE06-D3(BJ)": 1.44, "rev-vdW-DF2": 1.38, "RPBE": 0.95, "ωB97M-V": 1.5}, {"member": "HI", "note": "A path with no barrier was found. The rise from the adsorbed complex is unknown."}], "agreement": {"margin": 0.03, "all methods but RPBE": {"on_each_member's_sign": {"agree": 2, "disagree": 0}, "on_each_pair's_order": {"agree": 1, "disagree": 0}}, "all methods": {"on_each_member's_sign": {"agree": 1, "disagree": 0, "too_close_to_tell": 1}, "on_each_pair's_order": {"agree": 1, "disagree": 0}}, "HSE06-D3(BJ) against r²SCAN+rVV10": {"on_each_member's_sign": {"agree": 2, "disagree": 0}, "on_each_pair's_order": {"agree": 1, "disagree": 0}, "mean_difference": -0.135, "mean_absolute_difference_as_percent_of_the_mean_size": 14.5, "mean_absolute_difference_in_changes_between_members_as_percent_of_their_mean_size": 0.8}, "rev-vdW-DF2 against r²SCAN+rVV10": {"on_each_member's_sign": {"agree": 2, "disagree": 0}, "on_each_pair's_order": {"agree": 1, "disagree": 0}, "mean_difference": -0.205, "mean_absolute_difference_as_percent_of_the_mean_size": 22.0, "mean_absolute_difference_in_changes_between_members_as_percent_of_their_mean_size": 2.3}, "ωB97M-V against r²SCAN+rVV10": {"on_each_member's_sign": {"agree": 2, "disagree": 0}, "on_each_pair's_order": {"agree": 1, "disagree": 0}, "mean_difference": -0.06, "mean_absolute_difference_as_percent_of_the_mean_size": 6.5, "mean_absolute_difference_in_changes_between_members_as_percent_of_their_mean_size": 1.6}, "RPBE against r²SCAN+rVV10": {"on_each_member's_sign": {"agree": 1, "disagree": 0, "too_close_to_tell": 1}, "on_each_pair's_order": {"agree": 1, "disagree": 0}, "mean_difference": -0.455, "mean_absolute_difference_as_percent_of_the_mean_size": 48.9, "mean_absolute_difference_in_changes_between_members_as_percent_of_their_mean_size": 25.8}}}, {"quantity": "the reaction energy, in eV", "methods_and_checks": ["Plane-wave PAW DFT on slabs in the DFT code, with no zero-point terms. A learned potential proposed the structures, r²SCAN+rVV10 converged them, and any other method is a single point on those. This sort of step hasn't been checked against measurements. Where 17 saddles from the same search were set against experiments, mostly for small molecules on silicon and metals, r²SCAN+rVV10's energy from the gas was off by 0.38 eV on average (70% of their mean size), and too low in 16. RPBE has no dispersion term, so can put a state that dispersion binds, as it does a large adsorbed molecule, far too high. The methods' agreement is therefore also counted without it."], "members": [{"member": "HBr", "note": "Its own record lists a doubt.", "r²SCAN+rVV10": -0.98, "HSE06-D3(BJ)": -1.13, "rev-vdW-DF2": -0.91, "RPBE": -0.84, "ωB97M-V": -0.99}, {"member": "HCl", "note": "Its own record lists a doubt. It's to the lowest product found, which is at another bond or site than the path.", "r²SCAN+rVV10": -0.83, "HSE06-D3(BJ)": -0.92, "rev-vdW-DF2": -0.77, "RPBE": -0.71, "ωB97M-V": -0.83}, {"member": "HF", "note": "Its own record lists a doubt. It's to the lowest product found, which is at another bond or site than the path. The path's own is +0.23 eV in r²SCAN+rVV10.", "r²SCAN+rVV10": -0.33, "HSE06-D3(BJ)": -0.28, "rev-vdW-DF2": -0.28, "RPBE": -0.34, "ωB97M-V": -0.31}, {"member": "HI", "note": "Its own record lists a doubt.", "r²SCAN+rVV10": -1.03, "HSE06-D3(BJ)": -1.25, "rev-vdW-DF2": -0.96, "RPBE": -0.86, "ωB97M-V": -1.04}], "agreement": {"margin": 0.03, "all methods but RPBE": {"on_each_member's_sign": {"agree": 4, "disagree": 0}, "on_each_pair's_order": {"agree": 6, "disagree": 0}}, "all methods": {"on_each_member's_sign": {"agree": 4, "disagree": 0}, "on_each_pair's_order": {"agree": 5, "disagree": 0, "too_close_to_tell": 1}}, "HSE06-D3(BJ) against r²SCAN+rVV10": {"on_each_member's_sign": {"agree": 4, "disagree": 0}, "on_each_pair's_order": {"agree": 6, "disagree": 0}, "mean_difference": -0.102, "mean_absolute_difference_as_percent_of_the_mean_size": 16.1, "mean_absolute_difference_in_changes_between_members_as_percent_of_their_mean_size": 38.7}, "rev-vdW-DF2 against r²SCAN+rVV10": {"on_each_member's_sign": {"agree": 4, "disagree": 0}, "on_each_pair's_order": {"agree": 6, "disagree": 0}, "mean_difference": 0.0625, "mean_absolute_difference_as_percent_of_the_mean_size": 7.9, "mean_absolute_difference_in_changes_between_members_as_percent_of_their_mean_size": 3.1}, "ωB97M-V against r²SCAN+rVV10": {"on_each_member's_sign": {"agree": 4, "disagree": 0}, "on_each_pair's_order": {"agree": 6, "disagree": 0}, "mean_difference": 0.0, "mean_absolute_difference_as_percent_of_the_mean_size": 1.3, "mean_absolute_difference_in_changes_between_members_as_percent_of_their_mean_size": 4.4}, "RPBE against r²SCAN+rVV10": {"on_each_member's_sign": {"agree": 4, "disagree": 0}, "on_each_pair's_order": {"agree": 5, "disagree": 0, "too_close_to_tell": 1}, "mean_difference": 0.105, "mean_absolute_difference_as_percent_of_the_mean_size": 13.9, "mean_absolute_difference_in_changes_between_members_as_percent_of_their_mean_size": 24.9}}}, {"quantity": "the adsorption energy, in eV", "methods_and_checks": ["Plane-wave PAW DFT on slabs in the DFT code, with no zero-point terms. A learned potential proposed the structures, r²SCAN+rVV10 converged them, and any other method is a single point on those. This sort of step hasn't been checked against measurements. Where 17 saddles from the same search were set against experiments, mostly for small molecules on silicon and metals, r²SCAN+rVV10's energy from the gas was off by 0.38 eV on average (70% of their mean size), and too low in 16. RPBE has no dispersion term, so can put a state that dispersion binds, as it does a large adsorbed molecule, far too high. The methods' agreement is therefore also counted without it."], "members": [{"member": "HF", "note": "Its own record lists a doubt.", "r²SCAN+rVV10": -0.97, "HSE06-D3(BJ)": -0.94, "rev-vdW-DF2": -0.93, "RPBE": -0.66, "ωB97M-V": -0.83}, {"member": "HI", "note": "Its own record lists a doubt.", "r²SCAN+rVV10": -0.48, "HSE06-D3(BJ)": -0.55, "rev-vdW-DF2": -0.38, "RPBE": 0.17, "ωB97M-V": -0.44}], "agreement": {"margin": 0.03, "all methods but RPBE": {"on_each_member's_sign": {"agree": 2, "disagree": 0}, "on_each_pair's_order": {"agree": 1, "disagree": 0}}, "all methods": {"on_each_member's_sign": {"agree": 1, "disagree": 1}, "on_each_pair's_order": {"agree": 1, "disagree": 0}}, "HSE06-D3(BJ) against r²SCAN+rVV10": {"on_each_member's_sign": {"agree": 2, "disagree": 0}, "on_each_pair's_order": {"agree": 1, "disagree": 0}, "mean_difference": -0.02, "mean_absolute_difference_as_percent_of_the_mean_size": 6.9, "mean_absolute_difference_in_changes_between_members_as_percent_of_their_mean_size": 20.4}, "rev-vdW-DF2 against r²SCAN+rVV10": {"on_each_member's_sign": {"agree": 2, "disagree": 0}, "on_each_pair's_order": {"agree": 1, "disagree": 0}, "mean_difference": 0.07, "mean_absolute_difference_as_percent_of_the_mean_size": 9.7, "mean_absolute_difference_in_changes_between_members_as_percent_of_their_mean_size": 12.2}, "ωB97M-V against r²SCAN+rVV10": {"on_each_member's_sign": {"agree": 2, "disagree": 0}, "on_each_pair's_order": {"agree": 1, "disagree": 0}, "mean_difference": 0.09, "mean_absolute_difference_as_percent_of_the_mean_size": 12.4, "mean_absolute_difference_in_changes_between_members_as_percent_of_their_mean_size": 20.4}, "RPBE against r²SCAN+rVV10": {"on_each_member's_sign": {"agree": 1, "disagree": 1}, "on_each_pair's_order": {"agree": 1, "disagree": 0}, "mean_difference": 0.48, "mean_absolute_difference_as_percent_of_the_mean_size": 66.2, "mean_absolute_difference_in_changes_between_members_as_percent_of_their_mean_size": 69.4}}}]}